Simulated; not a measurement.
{"formula": "IrI2Br", "space_group": "C2/m", "property": "Mössbauer parameters", "of": {"nucleus": "193Ir"}, "method": {"name": "r²SCAN+rVV10", "program": "dft", "known_error": "These runs use's own PAW data, which differ from the ground state's."}, "notes": ["Spin–orbit coupling is left out, which can move the gradients at and beside Ir and I. In our tests it moved some heavy elements' by next to nothing, and Bi's in Bi₂Se₃ by over half.", "The remaining notes are on the crystal's structure and ground state.", "In our tests on compounds of Rh, Ir, Pd, Pt or Au with oxygen or a halogen, the gap in r²SCAN+rVV10 was typically 30 to 50% narrower than HSE06's, which may itself be too wide."], "values": {"sites": {"Ir": {"isomer_shift_mm_per_s": -1.53, "quadrupole_splitting_mm_per_s": 0.7, "Vzz_1e21_V_per_m2": 4.34, "asymmetry": 0.57, "Vzz_axis": "at 50° to its shortest bond (to Br)"}}}, "structure": {"cell": {"a": 6.757, "b": 11.421, "c": 6.744, "beta": 108.28}, "sites": [["Ir", "4g", 0, 0.1641, 0], ["I", "8j", 0.2455, 0.3255, 0.2317], ["Br", "4i", 0.21, 0, 0.2211]], "relaxed_in": "r²SCAN+rVV10", "starting_structure": "a calculated one from the Open Quantum Materials Database"}, "ground_state": {"method": "r²SCAN+rVV10", "program": "dft", "energy_above_hull_meV_per_atom": 7, "magnetic_order": "none"}, "notes_on_the_results": {"notes": ["The parameters are for atoms at rest. Velocities are for the γ ray of 73 keV. The splitting has the sign of eQVzz, for the ground level's tabulated quadrupole moment Q of +751 mb (Stone, IAEA, INDC(NDS)-0833, 2021).", "By Löwdin's projections in the DFT code, Ir's d orbitals hold 7.96 electrons, and dxy + dx²−y² − (dxz + dyz)/2 − dz² is +0.02, with z along the axis of Vzz. These counts move charge from anions to cations, so they compare only between sites with like neighbours, and to about 0.03 electron. A positive imbalance makes Vzz more positive, but uneven p orbitals, which aren't counted, often outweigh it.", "The isomer shift is against Ir metal, from the density at the nucleus by a straight line that is fitted to the measured shifts of 7 sites. So few sites make the known error itself unsure, and five of them are complex ions, which we calculated in salts of our own choice."]}, "run_times": {"this_property": ["r²SCAN+rVV10 single point with electric field gradients (8 atoms, 180 k-points): 38 s on 4 vCPUs (Intel Xeon).", "r²SCAN+rVV10 single point (8 atoms, 180 k-points): 52 s on 4 vCPUs (Intel Xeon).", "Together these used 6.0 vCPU-minutes."]}}